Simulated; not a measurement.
{"formula": "Pd8Ga", "space_group": "I4/mmm", "property": "optical response and colour of a metal", "method": {"name": "r²SCAN", "program": "dft", "known_error": "In our tests on 21 metals, its reflectance near 633 nm missed the measured one by 4 percentage points in the median, but by 19 to 28 in copper, TiN and AuAl₂, and in an earlier test by 38 in VN."}, "notes": ["The spectrum is that of independent particles, without local fields or spin–orbit coupling. The free electrons' damping isn't calculated, but taken as 0.1 eV. The transitions between bands are smeared by 0.1 eV, and their lifetimes, which would smooth peaks and dips, are left out.", "A reflectance is a flat surface's at normal incidence, and the colour is that of its mirror reflection in daylight. They and ε are means over polarisations. The film is free-standing and has that mean ε, and the sunlight is AM1.5G. The sphere is far smaller than the wavelength, and a value for a range is a mean over photon energy.", "The lowest plasmon is taken as the first energy at which ε₁ rises through zero with an ε₂ under 2, or under 5 if that zero is sharp."], "structure": {"cell": {"a": 8.274, "c": 3.884}, "sites": [["Pd", "8h", 0.3362, 0.3362, 0], ["Pd", "8i", 0.3307, 0, 0], ["Ga", "2a", 0, 0, 0]], "relaxed_in": "r²SCAN", "starting_structure": "a calculated one from the Open Quantum Materials Database"}, "values": {"unscreened_plasma_energy_of_free_electrons_eV": 5.79, "least_unscreened_plasma_energy_over_polarisations_eV": 5.57, "polarisation_of_plasmon_and_onset": "along c", "lowest_plasmon_eV": null, "interband_onset_eV": null, "reflectance_percent": {"450 nm": 61, "550 nm": 66, "633 nm": 70, "650 nm": 70}, "permittivity_at_633_nm": {"ε1": -14, "ε2": 17}, "interband_ε2": {"0.5 eV": 86, "0.75 eV": 58, "1 eV": 42, "1.25 eV": 32, "1.5 eV": 24, "2 eV": 16, "3 eV": 9.5, "5 eV": 5.5}, "plasmonic_quality_−ε1/ε2_at_633_nm": 0.79, "colour_CIELAB": {"L*": 85, "a*": 1, "b*": 4, "C*": 4}, "sunlight_absorbed_by_an_opaque_piece_percent": 28, "daylight_through_a_10_nm_film_percent": 26, "width_of_hyperbolic_range_eV": 0.0, "absorption_of_a_small_sphere_in_water_um2_per_um3": {"400 to 700 nm": 18, "700 to 1350 nm": 3.4}, "mean_interband_ε2_from_800_to_2500_nm": 45}, "ground_state": {"method": "r²SCAN", "program": "dft", "energy_above_hull_meV_per_atom": 12, "magnetic_order": "none"}, "notes_on_the_results": {"notes": ["The free electrons' plasma energy is 5.79 eV (5.6 across c and 6.2 along c). The plasmon is given for light polarised along c, where the crystal conducts best. That polarisation's ε₁ first rises through zero at 7.50 eV, but with an ε₂ of 2.2 that is too damped to count as a plasmon. With such a loss a zero counts only if its width is under a fifth of its energy, and this one's width is 3.00 eV. That polarisation has no plasmon up to 24 eV.", "For light polarised along c, the ε₂ of the transitions between bands is already over 1 at 0.3 eV, the lowest energy that is looked at, so no onset is given.", "At 633 nm, depending on the polarisation, it reflects 68% across c and 73% along c, a contrast of 4 points by the unrounded values.", "The absorption of a small sphere of it in water has no strong, clear peak between 0.5 and 5 eV, but rises to 89 μm² per μm³ by 5 eV. The sphere's plasmon needs ε₁ near −3.5 and a small ε₂.", "From 7.33 eV to 7.50 eV, ε₁ is negative for one polarisation and positive for another. But to count as hyperbolic it has to be larger in size than ε₂ in both, and no such range is 0.05 eV wide. Within that stretch it comes nearest at 7.42 eV, where ε is 0.12 + 2.3i across c and −0.13 + 2.2i along c."]}, "run_times": {"this_property": ["r²SCAN single point with independent-particle optics (9 atoms, 648 k-points, 163 bands, k·p interpolation between the k-points): 2.6 min on 4 vCPUs (AMD EPYC)."]}}